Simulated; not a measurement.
{"formula": "AgSc5Te8", "space_group": "F-43m", "property": "lattice thermal conductivity", "of": {"temperature_K": 600}, "method": {"name": "the phonons' Boltzmann equation with three-phonon, four-phonon and isotope scattering, and wave-like tunnelling between branches, on forces from r²SCAN+rVV10", "program": "The DFT code, phono3py 4.13 and FourPhonon 1.3, with our own scripts for the force constants", "known_error": "In our tests near 300 K, some in PBEsol, crystals that were too anharmonic for this method or had imaginary modes came out at 0.3 to 4 times the measured value."}, "notes": ["The crystal is taken as perfectly ordered, and any mixing of its elements on one kind of site, as in a solid solution, would usually lower the conductivity, and greatly if their masses differ widely.", "An element's sites are numbered in the order in which the structure lists them.", "Wavevectors q are in the reciprocal axes of the conventional cell.", "The values leave out spin–orbit coupling.", "The remaining notes are on the crystal's structure and ground state.", "r²SCAN+rVV10 puts Cu's and Ag's filled d levels too high, so such a compound's gap is typically 0.6 to 1.1 eV too narrow, and can close.", "With spin–orbit coupling a gap in r²SCAN+rVV10 is usually too narrow, so it needn't be nearer the real one than the gap without."], "caution": "Some of these results are doubtful; see the notes after them.", "values": {"conductivity_W_per_m_K": null}, "structure": {"cell": {"a": 12.068}, "sites": [["Ag", "4a", 0, 0, 0], ["Sc", "4c", 0.25, 0.25, 0.25], ["Sc", "16e", 0.6305, 0.6305, 0.6305], ["Te", "16e", 0.3831, 0.3831, 0.3831], ["Te", "16e", 0.8686, 0.8686, 0.8686]], "relaxed_in": "r²SCAN+rVV10", "starting_structure": "a calculated one from the Alexandria database"}, "ground_state": {"method": "r²SCAN+rVV10", "program": "dft", "energy_above_hull_meV_per_atom": 65, "magnetic_order": "none"}, "notes_on_the_results": {"notes": ["The conductivity isn't settled, since in displacements as large as thermal motion's at 600 K the cubic forces are 31.6% of the harmonic ones, and we trust force constants of the lattice at rest only up to 30%. Its phonons' widths are on average 5.1% of their frequencies. The fitted force constants give no imaginary phonon.", "The solution itself came to 0.95 W/(m K), as a mean over directions. That and the figures below may be far off, and count as no values. In our tests, crystals that were too anharmonic mostly came out at 0.4 to 0.9 times their measured conductivities, but CuI at 4 times. The force constants were fitted to the forces in 56 randomly displaced supercells, with Born charges found by perturbation theory with r²SCAN.", "The heat capacity is 1.31 MJ/(m³ K). In displacements as large as classical thermal motion's, the cubic forces are 32% of the harmonic ones. The strongest bonds set that figure, which says little of a loosely held atom. Over all the modes, most of which carry little heat, the phonons' widths are on average 5.1% of their frequencies, and would be 3.4% without four-phonon scattering. Four-phonon collisions make 24% of the scattering of those that carry the heat.", "Half of the heat is carried by phonons below 22 cm⁻¹, and nine tenths below 67, in a spectrum that reaches 256 and whose widest gap runs from 109 to 126. Half is carried by free paths of over 31 nm, in modes that hold 0.52% of the heat capacity. Half is carried by phonons that are faster than 1.5 km/s, and half by those that live longer than 12 ps. These medians follow whichever modes still carry the heat, so more scattering can raise them.", "By frequency, in steps of 10 cm⁻¹ from zero, the shares of the heat are 8, 23, 31, 17, 3, 5, 5, 2, 1 and 1%, with 5% above 100. By branch, counted from the lowest at each wavevector, the first 6 carry 23, 32, 25, 0, 2 and 3%, and the other 36 together 15%.", "These are the 8 modes with the largest shares of the heat on this mesh of 729 wavevectors, each with its number of equivalent wavevectors, its frequency, speed and lifetime, and their joint share: branch 3 at q = (1/9, 1/9, 1/9), ×8, 20 cm⁻¹, 3.7 km/s, 29 ps, 9.6%; branch 3 at q = (1/3, 1/9, 1/9), ×24, 36 cm⁻¹, 3.0 km/s, 11 ps, 5.2%; branch 1 at q = (2/9, 0, 0), ×6, 11 cm⁻¹, 1.7 km/s, 87 ps, 4.3%; branch 2 at q = (2/9, 0, 0), ×6, 11 cm⁻¹, 1.7 km/s, 87 ps, 4.3%; branch 3 at q = (2/9, 0, 0), ×6, 21 cm⁻¹, 3.4 km/s, 22 ps, 4.1%; branch 2 at q = (1/9, 1/9, 1/9), ×8, 8 cm⁻¹, 1.4 km/s, 83 ps, 4.0%; branch 1 at q = (1/9, 1/9, 1/9), ×8, 8 cm⁻¹, 1.4 km/s, 83 ps, 4.0%; branch 2 at q = (2/9, 2/9, 0), ×12, 16 cm⁻¹, 1.8 km/s, 40 ps, 3.5%. The modes nearest Γ also stand for the longer waves that the mesh misses, so their shares, and those of the lowest frequencies, depend on the mesh. The four-phonon rates are sampled at random, so the lifetime and share of a mode that is scattered mostly that way can be far off.", "It would be 27% higher without four-phonon scattering, the same with one isotope of each element, and 1% lower by relaxation times, which treat every collision as resisting the flow. Tunnelling between modes gives 17% of it, or 0.16 W/(m K), which is left out of the shares of the heat above. Our own correction for the longest sound waves, which phono3py's mesh samples poorly, gives 12% of the conductivity. In grains of 100 nm, whose walls scatter every phonon, it is 0.72 W/(m K), or 76% as much. That includes 0.16 W/(m K) of tunnelling, which was calculated again with the walls' scattering added to the modes' widths. Of the heat in those grains, tunnelling aside, half is carried below 29 cm⁻¹ and nine tenths below 73, and the lowest three branches carry 72%. Tunnelling isn't calculated again for the mean values without four-phonon scattering and with one isotope of each element, but is held at 0.16 W/(m K).", "By the fitted force constants, the lowest optical mode at Γ is 48 cm⁻¹, with 83% of its kinetic energy on Te (48% on Te2 and 35% on Te1) and 17% on Sc (17% on Sc2); and the lowest mode of the waves that double the cell, at L, is 25 cm⁻¹, moving the atoms mostly across the wavevector, with 75% of its kinetic energy on Te (40% on Te2 and 35% on Te1) and 15% on Sc (14% on Sc2). Under 40 cm⁻¹ the fit can be off by tens of cm⁻¹, and can hide a weak instability. A mode can be low because its atoms are heavy, so these shares needn't show which atom is held most loosely.", "At 600 K its phonons are strongly damped. Heat then also shifts their frequencies, which is left out, and can change the value by a third or more.", "A separate calculation of its harmonic spectrum, by frozen waves, found no imaginary mode at its own wavevectors."]}, "run_times": {"this_property": ["Drawing of randomly displaced supercells: 1 s on 4 vCPUs (AMD EPYC).", "r²SCAN+rVV10 single point, 60 runs: from 9 s (42 atoms, 4 k-points) to 43 s (70 atoms, 2×2×2 k-mesh) on 16 vCPUs (AMD EPYC), summing to 23 min.", "r²SCAN DFPT permittivity and Born charges with their ground state (14 atoms, 4×4×4 k-mesh, further k-points of its own for the field's response): 26 s on 16 vCPUs (AMD EPYC).", "phono3py and FourPhonon, phonon Boltzmann transport with three-phonon scattering and randomly sampled four-phonon processes, after a fit of force constants to given forces (14 atoms, 729 three-phonon q-points): 1.8 min on 16 vCPUs (AMD EPYC).", "Together these used 6.8 vCPU-hours."]}}